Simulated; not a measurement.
{"formula": "Ba4InSbO8", "space_group": "Cmmm", "property": "shifts of the vibrations at Γ with pressure", "method": {"name": "harmonic modes at Γ, from force constants by perturbation theory in r²SCAN, in cells with 2% less and more volume, with the shape and atoms relaxed", "program": "The DFT code, with our own scripts for the modes and their slopes", "known_error": "In our tests on 14 insulators without moments, half of 62 measured slopes, all under 10 cm⁻¹ per GPa, were met within 0.4, and nine in ten within 1.1."}, "notes": ["A Grüneisen parameter is −d ln ν/d ln V, and a slope is that times the frequency over the bulk modulus, both at zero pressure and 0 K.", "In our tests, two codes' Grüneisen parameters differed by up to 0.15 for lines above 170 cm⁻¹, and mostly by up to 0.4 for those from 90 to 150, and none under 90 was compared. For a line near 90 cm⁻¹ that pressure softens fast, they were −5.9 and −4.4.", "Polar modes are taken at their transverse frequencies.", "The values leave out spin–orbit coupling.", "The remaining notes are on the crystal's structure and ground state.", "The gap in r²SCAN is typically 20 to 30% too narrow, by our tests."], "values": {"highest_mode_slope_cm-1_per_GPa": 10.1, "highest_mode_gruneisen_parameter": 1.49, "least_gruneisen_parameter_of_modes_from_50_cm-1": 0.21, "modes": [{"frequency_cm-1": 65, "symmetry": "B3g", "allowed_in": "Raman", "gruneisen_parameter": 5.8, "slope_cm-1_per_GPa": 3.6, "kinetic_energy_and_motion": "Ba 68%, O 32%"}, {"frequency_cm-1": 81, "symmetry": "B1g", "allowed_in": "Raman", "gruneisen_parameter": 4.4, "slope_cm-1_per_GPa": 3.4, "kinetic_energy_and_motion": "Ba 85%, O 15%"}, {"frequency_cm-1": 84, "symmetry": "B3u", "allowed_in": "infrared", "gruneisen_parameter": 3.2, "slope_cm-1_per_GPa": 2.6, "kinetic_energy_and_motion": "Ba 91%"}, {"frequency_cm-1": 91, "symmetry": "B1u", "allowed_in": "infrared", "gruneisen_parameter": 3.9, "slope_cm-1_per_GPa": 3.4, "kinetic_energy_and_motion": "Ba 77%, O 16%"}, {"frequency_cm-1": 93, "symmetry": "B3g", "allowed_in": "Raman", "gruneisen_parameter": 2.6, "slope_cm-1_per_GPa": 2.4, "kinetic_energy_and_motion": "Ba 91%"}, {"frequency_cm-1": 95, "symmetry": "B1g", "allowed_in": "Raman", "gruneisen_parameter": 3.3, "slope_cm-1_per_GPa": 3.0, "kinetic_energy_and_motion": "Ba 86%"}, {"frequency_cm-1": 103, "symmetry": "B2u", "allowed_in": "infrared", "gruneisen_parameter": 1.9, "slope_cm-1_per_GPa": 1.8, "kinetic_energy_and_motion": "Ba 95%"}, {"frequency_cm-1": 118, "symmetry": "B3u", "allowed_in": "infrared", "gruneisen_parameter": 2.5, "slope_cm-1_per_GPa": 2.8, "kinetic_energy_and_motion": "Ba 40%, In 25%, O 24%"}, {"frequency_cm-1": 121, "symmetry": "B3g", "allowed_in": "Raman", "gruneisen_parameter": 1.4, "slope_cm-1_per_GPa": 1.6, "kinetic_energy_and_motion": "O 61%, Ba 39%"}, {"frequency_cm-1": 122, "symmetry": "B1u", "allowed_in": "infrared", "gruneisen_parameter": 2.3, "slope_cm-1_per_GPa": 2.7, "kinetic_energy_and_motion": "Ba 51%, In 24%, O 16%"}, {"frequency_cm-1": 126, "symmetry": "Ag", "allowed_in": "Raman", "gruneisen_parameter": 1.7, "slope_cm-1_per_GPa": 2.0, "kinetic_energy_and_motion": "Ba 100%"}, {"frequency_cm-1": 143, "symmetry": "B2g", "allowed_in": "Raman", "gruneisen_parameter": 2.0, "slope_cm-1_per_GPa": 2.8, "kinetic_energy_and_motion": "O 100%"}, {"frequency_cm-1": 154, "symmetry": "B2u", "allowed_in": "infrared", "gruneisen_parameter": 2.6, "slope_cm-1_per_GPa": 3.9, "kinetic_energy_and_motion": "Ba 39%, Sb 26%, O 22%"}, {"frequency_cm-1": 154, "symmetry": "Ag", "allowed_in": "Raman", "gruneisen_parameter": 1.8, "slope_cm-1_per_GPa": 2.6, "kinetic_energy_and_motion": "Ba 100%"}, {"frequency_cm-1": 164, "symmetry": "B1g", "allowed_in": "Raman", "gruneisen_parameter": 1.2, "slope_cm-1_per_GPa": 1.9, "kinetic_energy_and_motion": "O 74%, Ba 26%"}, {"frequency_cm-1": 186, "symmetry": "B3u", "allowed_in": "infrared", "gruneisen_parameter": 1.84, "slope_cm-1_per_GPa": 3.3, "kinetic_energy_and_motion": "O 64%, Sb 25%"}, {"frequency_cm-1": 192, "symmetry": "B2u", "allowed_in": "infrared", "gruneisen_parameter": 0.67, "slope_cm-1_per_GPa": 1.2, "kinetic_energy_and_motion": "In 60%, Sb 26%"}, {"frequency_cm-1": 199, "symmetry": "B1u", "allowed_in": "infrared", "gruneisen_parameter": 1.96, "slope_cm-1_per_GPa": 3.7, "kinetic_energy_and_motion": "O 51%, Sb 27%, In 21%"}, {"frequency_cm-1": 206, "symmetry": "B3u", "allowed_in": "infrared", "gruneisen_parameter": 1.5, "slope_cm-1_per_GPa": 3.0, "kinetic_energy_and_motion": "O 53%, In 43%"}, {"frequency_cm-1": 208, "symmetry": "B1u", "allowed_in": "infrared", "gruneisen_parameter": 1.24, "slope_cm-1_per_GPa": 2.5, "kinetic_energy_and_motion": "O 59%, In 34%"}, {"frequency_cm-1": 212, "symmetry": "B3g", "allowed_in": "Raman", "gruneisen_parameter": 0.82, "slope_cm-1_per_GPa": 1.7, "kinetic_energy_and_motion": "O 99%"}, {"frequency_cm-1": 220, "symmetry": "B1g", "allowed_in": "Raman", "gruneisen_parameter": 0.75, "slope_cm-1_per_GPa": 1.6, "kinetic_energy_and_motion": "O 97%"}, {"frequency_cm-1": 257, "symmetry": "B3u", "allowed_in": "infrared", "gruneisen_parameter": 1.03, "slope_cm-1_per_GPa": 2.5, "kinetic_energy_and_motion": "O 96%"}, {"frequency_cm-1": 260, "symmetry": "B1u", "allowed_in": "infrared", "gruneisen_parameter": 0.94, "slope_cm-1_per_GPa": 2.3, "kinetic_energy_and_motion": "O 95%"}, {"frequency_cm-1": 268, "symmetry": "Au", "allowed_in": "neither Raman nor infrared", "gruneisen_parameter": 0.62, "slope_cm-1_per_GPa": 1.6, "kinetic_energy_and_motion": "O 100%"}, {"frequency_cm-1": 339, "symmetry": "B3u", "allowed_in": "infrared", "gruneisen_parameter": 0.57, "slope_cm-1_per_GPa": 1.9, "kinetic_energy_and_motion": "O 52%, Sb 41%"}, {"frequency_cm-1": 343, "symmetry": "B1u", "allowed_in": "infrared", "gruneisen_parameter": 0.47, "slope_cm-1_per_GPa": 1.6, "kinetic_energy_and_motion": "O 56%, Sb 36%"}, {"frequency_cm-1": 349, "symmetry": "B3g", "allowed_in": "Raman", "gruneisen_parameter": 0.57, "slope_cm-1_per_GPa": 1.9, "kinetic_energy_and_motion": "O 100%"}, {"frequency_cm-1": 351, "symmetry": "B1g", "allowed_in": "Raman", "gruneisen_parameter": 0.52, "slope_cm-1_per_GPa": 1.7, "kinetic_energy_and_motion": "O 100%"}, {"frequency_cm-1": 353, "symmetry": "B2u", "allowed_in": "infrared", "gruneisen_parameter": 0.21, "slope_cm-1_per_GPa": 0.7, "kinetic_energy_and_motion": "O 69%, Sb 26%"}, {"frequency_cm-1": 378, "symmetry": "Ag", "allowed_in": "Raman", "gruneisen_parameter": 0.91, "slope_cm-1_per_GPa": 3.3, "kinetic_energy_and_motion": "O 100%"}, {"frequency_cm-1": 449, "symmetry": "Ag", "allowed_in": "Raman", "gruneisen_parameter": 1.34, "slope_cm-1_per_GPa": 5.7, "kinetic_energy_and_motion": "O 100%; stretches In–O"}, {"frequency_cm-1": 485, "symmetry": "B2u", "allowed_in": "infrared", "gruneisen_parameter": 1.17, "slope_cm-1_per_GPa": 5.4, "kinetic_energy_and_motion": "O 93%; stretches In–O"}, {"frequency_cm-1": 519, "symmetry": "B2u", "allowed_in": "infrared", "gruneisen_parameter": 1.05, "slope_cm-1_per_GPa": 5.2, "kinetic_energy_and_motion": "O 93%; stretches Sb–O"}, {"frequency_cm-1": 528, "symmetry": "Ag", "allowed_in": "Raman", "gruneisen_parameter": 0.94, "slope_cm-1_per_GPa": 4.8, "kinetic_energy_and_motion": "O 100%; stretches Sb–O"}, {"frequency_cm-1": 531, "symmetry": "B2g", "allowed_in": "Raman", "gruneisen_parameter": 2.17, "slope_cm-1_per_GPa": 11.0, "kinetic_energy_and_motion": "O 100%; stretches Sb–O and In–O"}, {"frequency_cm-1": 622, "symmetry": "B1u", "allowed_in": "infrared", "gruneisen_parameter": 1.95, "slope_cm-1_per_GPa": 11.6, "kinetic_energy_and_motion": "O 93%; stretches Sb–O and In–O"}, {"frequency_cm-1": 623, "symmetry": "B3u", "allowed_in": "infrared", "gruneisen_parameter": 1.95, "slope_cm-1_per_GPa": 11.6, "kinetic_energy_and_motion": "O 93%; stretches Sb–O and In–O"}, {"frequency_cm-1": 710, "symmetry": "Ag", "allowed_in": "Raman", "gruneisen_parameter": 1.49, "slope_cm-1_per_GPa": 10.1, "kinetic_energy_and_motion": "O 100%; stretches Sb–O and In–O"}], "bulk_modulus_GPa": 105, "percent_change_of_axes_for_1_percent_of_volume": {"a": 0.36, "b": 0.27, "c": 0.36}}, "structure": {"cell": {"a": 5.903, "b": 13.291, "c": 5.919}, "sites": [["Ba", "4i", 0, 0.3538, 0], ["Ba", "4j", 0, 0.1457, 0.5], ["In", "2a", 0, 0, 0], ["Sb", "2c", 0.5, 0, 0.5], ["O", "4i", 0, 0.1598, 0], ["O", "4j", 0, 0.348, 0.5], ["O", "8o", 0.2608, 0, 0.2641]], "relaxed_in": "r²SCAN", "starting_structure": "a calculated one from the Materials Project"}, "ground_state": {"method": "r²SCAN", "program": "dft", "energy_above_hull_meV_per_atom": 0, "magnetic_order": "none"}, "notes_on_the_results": {"notes": ["A separate calculation of its harmonic spectrum, by frozen waves, found no imaginary mode at its own wavevectors."]}, "run_times": {"this_property": ["r²SCAN relaxation in a fixed cell, 6 runs (14 atoms, 200 k-points): from 9 s (2 steps) to 33 s (4 steps) on 16 vCPUs (AMD EPYC), summing to 1.7 min.", "r²SCAN DFPT Γ-point phonons with their ground state, 3 runs (14 atoms, 36 k-points): 19 to 23 s each on 16 vCPUs (Intel Xeon), summing to 62 s.", "Together these used 44 vCPU-minutes."]}}